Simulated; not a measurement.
{"formula": "TlLaZnSe3", "space_group": "Cmcm", "property": "spin–orbit splittings at the band edges", "method": {"name": "r²SCAN with spin–orbit coupling", "program": "dft", "known_error": "In our tests on 11 semiconductors with no atom heavier than tellurium, r²SCAN's split-off energies were typically 5% under the measured ones (in Carrier and Wei, arXiv:cond-mat/0403409), while its gaps are usually too narrow, and its spin splittings have had only one test against measurement (Sakano et al., arXiv:1205.3005)."}, "notes": ["The bands, and so the gap, were made self-consistent with spin–orbit coupling, with no atom moved.", "The crystal has an inversion, which with time reversal keeps every level twofold, so no band's spins are split.", "Coordinates of k are in the reciprocal axes of the conventional cell.", "The remaining notes are on the crystal's structure and ground state.", "The gap in r²SCAN+rVV10 is typically 20 to 30% too narrow, by our tests."], "values": {"r²SCAN_gap_without_the_coupling_eV": 2.17, "r²SCAN_gap_with_the_coupling_eV": 2.09, "valence_top_at": "near k = (0, 0.63, 0)", "conduction_bottom_at": "near k = (0, 0.46, 0)", "valence_spin_splitting_meV": 0, "valence_spin_splitting_coefficient_α_eV_Å": 0, "conduction_spin_splitting_meV": 0, "conduction_spin_splitting_coefficient_α_eV_Å": 0}, "structure": {"cell": {"a": 4.253, "b": 14.16, "c": 11.435}, "sites": [["Tl", "4c", 0, 0.2511, 0.25], ["La", "4a", 0, 0, 0], ["Zn", "4c", 0, 0.5394, 0.25], ["Se", "4c", 0, 0.9352, 0.25], ["Se", "8f", 0, 0.3641, 0.5739]], "relaxed_in": "r²SCAN+rVV10", "starting_structure": "a calculated one from the Open Quantum Materials Database"}, "ground_state": {"method": "r²SCAN+rVV10", "program": "dft", "energy_above_hull_meV_per_atom": 42, "magnetic_order": "none"}, "notes_on_the_results": {"notes": ["Without the coupling, neither edge is a threefold level that lies clear of the other bands, so no split-off energy is given."]}, "run_times": {"this_property": ["r²SCAN single point, 2 runs (12 atoms): 14 s (24 k-points) and 40 s (108 k-points) on 4 vCPUs (Intel Xeon).", "r²SCAN single point with band energies (12 atoms, 24 k-points, bands at 57 k-points): 6 s on 16 vCPUs (AMD EPYC).", "r²SCAN single point with band energies (12 atoms, 24 k-points, bands at 17 k-points): 23 s on 4 vCPUs (Intel Xeon).", "r²SCAN+SOC single point with band energies (12 atoms, 24 k-points, with a search for the band edges over many further k-points): 34 s on 16 vCPUs (Intel Xeon).", "Together these used 16 vCPU-minutes."]}}